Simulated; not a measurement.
{"material": "amorphous Sn₆₃Ga₃₂Zn₅ oxide", "nominal_atomic_percent": {"Ga": 11.47, "O": 64.16, "Sn": 22.58, "Zn": 1.79}, "how_its_cells_were_made": "The learned potential PET-MAD-S 1.6 cooled 6 melts of about 101 atoms (starting temperature 3200 to 4300 K) at 70 to 240 K/ps, with its pressure corrected to DFT's, to 45% of their starting temperature, and then to 300 K in a few ps. VASP, in r²SCAN+rVV10 without spin, then relaxed each glass's atoms and volume at 0 K. Springs kept the hot anions from pairing. So fast a quench leaves more disorder than a real glass has, and the composition may really crystallise or unmix.", "cell": "Number 2 of 6. One cell's values scatter about the glass's.", "atoms_in_the_cell": {"Ga": 12, "O": 66, "Sn": 23, "Zn": 2}, "structure": {"method": "A learned potential's quench, last relaxed in r²SCAN+rVV10 by our DFT code.", "cubic_cell_side_angstrom": 10.785, "positions_angstrom": {"Ga": [[0.9, 1.67, 3.96], [8.54, 6.39, 3.77], [3.24, 3.41, 3.53], [3.49, 5.97, 5.6], [9.17, 9.01, 4.48], [7.33, 5.67, 10.68], [2.15, 5.67, 0.37], [10.26, 10.36, 9.72], [3.48, 2.91, 9.6], [4.87, 5.2, 1.01], [0.98, 3.95, 8.43], [5.94, 4.32, 4.81]], "O": [[4.19, 4.26, 5.96], [3.28, 9.34, 1.93], [6.71, 10.38, 8.86], [6.78, 7.78, 8.59], [5.87, 8.94, 6.34], [3.42, 5.96, 1.63], [4.72, 0.8, 1.71], [10.34, 0.51, 7.99], [4.32, 3.43, 0.43], [3.66, 9.07, 8.4], [4.07, 1.11, 9.66], [3.76, 8.88, 4.76], [9.24, 3.35, 1.12], [5.67, 2.39, 5.16], [4.23, 6.5, 7.43], [2.14, 2.37, 2.39], [10.19, 6.01, 4.78], [1.11, 5.78, 7.9], [5.55, 5.88, 10.07], [9.33, 0.89, 10.68], [8.22, 7.21, 0.32], [1.06, 4.58, 1.47], [7.74, 7.64, 4.95], [0.47, 6.73, 10.64], [2.66, 2.14, 4.82], [9.04, 8.07, 2.91], [9.3, 6.67, 7.34], [4.94, 3.12, 8.29], [5.82, 7.79, 2.54], [7.89, 2.27, 8.19], [7.6, 4.77, 3.87], [5.92, 10.17, 3.82], [4.97, 3.7, 3.03], [1.68, 10.72, 3.36], [6.75, 2.09, 10.52], [6.64, 4.59, 1.24], [8.22, 4.66, 9.43], [7.67, 0.37, 6.37], [10.65, 3.1, 9.74], [2.99, 7.01, 9.99], [2.21, 4.25, 9.9], [9.62, 5.66, 2.33], [4.83, 0.75, 7.01], [1.05, 7.31, 2.56], [2.03, 7.07, 5.34], [9.33, 9.2, 6.33], [1.19, 9.64, 9.68], [0.83, 8.39, 7.41], [10.12, 9.44, 0.85], [5.13, 6.18, 4.72], [10.43, 1.44, 2.37], [7.38, 1.88, 2.59], [2.43, 4.91, 4.15], [6.84, 4.73, 6.56], [7.28, 10.1, 1.13], [10.75, 1.06, 5.47], [2.31, 10.75, 6.84], [8.41, 2.43, 4.95], [2.32, 2.7, 7.9], [10.76, 3.48, 3.8], [8.64, 10.63, 3.76], [0.36, 8.97, 4.8], [10.08, 3.62, 7.17], [1.65, 1.2, 0.14], [8.98, 9.16, 9.09], [5.4, 8.73, 10.74]], "Sn": [[0.27, 6.8, 6.36], [5.94, 1.39, 8.74], [5.82, 8.06, 4.49], [10.06, 7.45, 1.32], [2.05, 8.69, 3.66], [3.76, 2.38, 6.46], [8.55, 4.91, 7.45], [4.02, 9.73, 6.57], [9.24, 1.76, 6.69], [0.52, 2.75, 0.9], [5.37, 9.58, 1.85], [9.03, 0.09, 1.8], [7.37, 8.9, 10.28], [1.39, 7.7, 9.14], [0.42, 10.18, 6.51], [5.8, 2.57, 1.47], [7.64, 9.28, 7.37], [8.85, 3.33, 3.14], [8.65, 2.72, 10.05], [2.69, 0.51, 1.7], [6.96, 0.97, 4.55], [0.7, 5.36, 3.31], [4.76, 7.53, 9.12]], "Zn": [[5.27, 4.93, 7.69], [2.64, 10.78, 9.07]]}}, "density": {"method": "The volume that VASP's r²SCAN+rVV10 gave after the learned potential's quench.", "known_error": "It was 4% from the measured density (root mean square) in 45 oxide glasses and dense films.", "g_per_cm3": 6.29}, "thermal_conductivity": {"method": "Calculated by the harmonic theory of Allen and Feldman, in r²SCAN+rVV10 without spin, by our plane-wave PAW DFT code. That relaxed the cell's atoms again at its volume, to 0.003 eV/Å, and found its force constants by perturbation theory, at 500 eV and Γ. They were interpolated to 4×4×4 wavevectors, with the long-ranged forces of the Born charges. A mode's diffusivity sums its couplings to the others by the heat flux, and we gave that sum's delta function a Gaussian's standard deviation of 1 meV, which is four spacings of the lower half of the modes. The modes have Bose–Einstein statistics, and the structure is frozen at every temperature. Anharmonicity, the long free paths of sound waves, any electrons' heat and a film's interfaces are left out.", "known_error": "It usually reads low, and it failed its check on films. For about 55 bulk oxide glasses at room temperature, it gave a median 0.8 of the measured value, and 0.65 to 1.1 for eight in ten. About a quarter of those were measured as diffusivities, which we multiplied by our own heat capacities. For 19 oxide and nitride films the median was 0.8 too, but that range was 0.5 to 1.6, and it predicted the changes between one laboratory's films no better than assuming none. In–Zn and In–Ga–Zn oxides read 0.45 to 0.75, and no oxide of Hf or Zr could be checked. Other temperatures are nearly unchecked, and the cold values can be much lower still, as Si₃N₄'s was at 100 K.", "at_300_k_w_per_m_k": 0.836, "along_x_y_and_z_at_300_k_w_per_m_k": [0.886, 0.773, 0.85], "by_temperature_w_per_m_k": {"100 K": 0.44, "150 K": 0.597, "200 K": 0.705, "250 K": 0.782, "300 K": 0.836, "400 K": 0.904, "500 K": 0.941, "600 K": 0.963}}, "dielectric_response": {"method": "Perturbation theory in r²SCAN+rVV10 by our DFT code, on a shifted 2×2×2 mesh, with the ions' part from the harmonic modes at Γ. One soft mode can dominate that part in a cell.", "known_error": "These weren't themselves checked against measurements. In 356 oxide cells both constants were a median 2% above those of a method in VASP, whose static constant erred by about 25% against measured oxides. That one was 1.6 to 1.8 times too high for five of nine films with much La or Zr, and only 0.4 to 0.6 of the four highest measured constants, those of Nb₂O₅, SrTa₂O₆, LaLuO₃ and a bismuth borate.", "electronic_dielectric_constant": 4.17, "static_dielectric_constant": 14.4, "mean_born_charges_e": {"Ga": 3.13, "O": -2.06, "Sn": 4.1, "Zn": 2.21}}, "notes_on_the_results": {"remarks": ["1 of the 6 melts showed Bragg peaks at first, and ended amorphous only when cooled again, faster."]}, "run_times": ["r²SCAN+rVV10 relaxation, perturbation theory with a field and Allen–Feldman sums in our DFT code (103 atoms): 664 s on 16 vCPUs (AMD EPYC)."]}